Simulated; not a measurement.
{"formula": "MoSe2", "space_group": "P6_3/mmc", "property": "an insulator's quasiparticle gap, as photoemission measures it", "method": {"name": "G₀W₀, starting from the crystal as relaxed in r²SCAN+rVV10", "program": "dft", "settings": {"start": "PBE"}, "as_run": ["G₀W₀ from PBE, by the DFT code, on the structure that r²SCAN+rVV10 relaxed in the DFT code, with the screening's full dependence on frequency and without spin–orbit coupling or phonons."], "by_quantity": ["band gap, least direct gap: G₀W₀ from PBE"], "in_general": "One step of many-body perturbation theory corrects a starting functional's band edges for screened exchange and correlation. Excitons, phonons and spin–orbit coupling, which usually lower absorption edges, are left out. Started from r²SCAN it averaged 0.1 eV above 24 simple solids' measured gaps, and started from HSE06 0.3, scattering by 0.2. From r²SCAN, shallow filled d levels left gaps too narrow, by 1.4 eV in CuCl and 0.5 in ZnO, probably partly because our basis is incomplete. The DFT code calculates the quasiparticle levels. Our own scripts extrapolate them in plane waves and k-points, interpolate the corrections onto the crystal's denser bands, and for heavy atoms may estimate spin–orbit coupling from its effect in r²SCAN.", "caveats": ["One step of GW depends on its start. From PBE it usually leaves gaps too narrow, most with shallow filled d levels, or where it more than doubles PBE's gap."]}, "notes": ["G₀W₀ from PBE, by the DFT code, on the structure that r²SCAN+rVV10 relaxed in the DFT code, with the screening's full dependence on frequency and without spin–orbit coupling or phonons."], "caution": "Some of these results are doubtful; see the notes after them.", "structure": {"cell": {"a": 3.305, "c": 13.092}, "sites": [["Mo", "2c", "1/3", "2/3", 0.25], ["Se", "4f", "1/3", "2/3", 0.6234]], "relaxed_in": "r²SCAN+rVV10", "starting_structure": "a calculated one from the Materials Project"}, "values": {"band_gap_by_G₀W₀_from_PBE_in_eV": 1.19, "least_direct_gap_by_G₀W₀_from_PBE_in_eV": 1.73, "excess_of_the_least_direct_gap_over_the_band_gap_by_G₀W₀_from_PBE_in_eV": 0.53}, "notes_on_the_results": {"notes": ["Band gap by G₀W₀: 1.19 eV, indirect, from Γ to a point near k = (0.18, 0.18, 0). The least direct gap is 1.73 eV, at K. Here k is in the reciprocal axes of the conventional cell.", "In PBE, G₀W₀'s two edge states lie 0.89 eV apart. With bare exact exchange in place of PBE's exchange and correlation they would lie 5.3 eV apart, so screening takes back 4.1 eV. The quasiparticles' weights Z are 0.74 at the top and 0.75 at the bottom.", "Convergence: 243 k-points, with the screening and the empty bands cut off at 100 eV, give an unconverged 1.14 eV. Extrapolating the mesh, from 98 and 243 points, changes that by 0.00 eV. Extrapolating the basis, by runs with harder PAW files and cutoffs of up to 260 eV on a coarser mesh, and by a remainder that is fitted to higher cutoffs in small cells, changes it by +0.06 eV. An edge lies between the mesh's points, where the correction is interpolated. The numerical error is about ±0.07 eV, mostly from the basis.", "Spin–orbit coupling changes r²SCAN's gap by under 0.02 eV."], "on_the_method": {"caveats": ["An edge lies between the mesh's points, where the correction is interpolated. The numerical error is about ±0.07 eV, mostly from the basis."], "uncertainty_of_the_calculation": {"band gap": "0.07 eV"}}}, "run_times": {"this_calculation": ["G₀W₀@PBE quasiparticle energies with their ground state, 5 runs (6 atoms): from 21 s (9 k-points, 327 bands, 100 eV screening cutoff) to 7.4 min (98 k-points, 327 bands, 100 eV screening cutoff) on 4 vCPUs (Intel Xeon), summing to 13 min.", "G₀W₀@PBE quasiparticle energies with their ground state (6 atoms, 243 k-points, 327 bands, 100 eV screening cutoff): 5.6 min on 16 vCPUs (AMD EPYC).", "r²SCAN+rVV10 single point with band energies (6 atoms, 300 k-points, bands at 37 k-points): 9 s on 4 vCPUs (Intel Xeon).", "r²SCAN single point, 2 runs (6 atoms): 7 s (98 k-points) and 13 s (363 k-points) on 4 vCPUs (Intel Xeon).", "r²SCAN single point with band energies, 3 runs (6 atoms, 98 k-points): from 4 s (bands at 70 k-points) to 11 s (bands at 18 k-points) on 4 vCPUs, summing to 25 s.", "r²SCAN+SOC single point with band energies (6 atoms, 98 k-points, with a search for the band edges over many further k-points): 39 s on 16 vCPUs (Intel Xeon).", "Together these used 2.6 vCPU-hours."]}}